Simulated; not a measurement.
{"formula": "CaMoO4", "space_group": "I4_1/a", "property": "the gap in a hybrid made for molecules, with unscreened exchange at long range", "method": {"name": "a long-range corrected hybrid, starting from the crystal as relaxed in r²SCAN", "program": "dft", "settings": {"hybrid": "LC-wPBE"}, "run_in": "LC-ωPBE", "as_run": ["The DFT code calculated the crystal as relaxed in r²SCAN, with no atom moved, in LC-ωPBE, which has no exact exchange at short range and 100% at long range, on PBE."], "in_general": "CAM-B3LYP (Yanai et al., 2004) and LC-ωPBE (Vydrov and Scuseria, 2006) lack a crystal's screening. Spin–orbit coupling and zero-point motion are left out. Allowing for those, in our tests CAM-B3LYP's gaps were 1 to 3 eV too wide in semiconductors and main-group oxides, and LC-ωPBE's 4 to 5, reaching 5 and 7 with partly filled d shells. CAM-B3LYP was within about 1 eV in alkali halides and alkaline-earth fluorides. The DFT code gives the levels and the moments. Our own scripts find the band edges, taking levels between the k-mesh's points from a like hybrid of shorter range."}, "notes": ["The DFT code calculated the crystal as relaxed in r²SCAN, with no atom moved, in LC-ωPBE, which has no exact exchange at short range and 100% at long range, on PBE."], "structure": {"origin_choice": 2, "cell": {"a": 5.226, "c": 11.383}, "sites": [["Ca", "4a", 0, 0.25, 0.125], ["Mo", "4b", 0, 0.25, 0.625], ["O", "16f", 0.1506, 0.0075, 0.7097]], "relaxed_in": "r²SCAN", "starting_structure": "a measured one from the Crystallography Open Database"}, "values": {"band_gap_by_LC-ωPBE_in_eV": 10.46}, "notes_on_the_results": {"notes": ["Band gap (LC-ωPBE): 10.46 eV, direct, at Γ. r²SCAN's own gap is 3.80 eV, and direct."]}, "run_times": {"this_calculation": ["LC-ωPBE single point (12 atoms, 32 k-points): 25 s on 16 vCPUs (Intel Xeon).", "The DFT code, double-range-separated hybrid single point with band energies (12 atoms, 32 k-points, bands at 2 k-points): 14 s on 16 vCPUs (AMD EPYC).", "Together these used 10 vCPU-minutes."]}}